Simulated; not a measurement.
{"formula": "CdMnSe2", "space_group": "P3m1", "property": "a calculation that gave no result", "of": {"calculation": "magnetocrystalline anisotropy", "settings": {"functional": "r2SCAN", "self-consistent": false}}, "method": {"name": "magnetocrystalline anisotropy, for the crystal as relaxed in r²SCAN+rVV10", "program": "dft"}, "notes": ["The remaining notes are on the crystal's structure and ground state.", "Without a U, the gap in r²SCAN+rVV10 of a compound with moments on an open d shell can be several times too narrow.", "r²SCAN+rVV10 can choose the wrong magnetic order, or give one to a crystal that really has none."], "caution": "The crystal's structure or ground state is in some doubt; see the notes after the results.", "structure": {"cell": {"a": 4.215, "c": 6.898}, "sites": [["Cd", "1a", 0, 0, 0], ["Mn", "1b", "1/3", "2/3", 0.4915], ["Se", "1a", 0, 0, 0.3829], ["Se", "1b", "1/3", "2/3", 0.8577]], "relaxed_in": "r²SCAN+rVV10", "starting_structure": "a calculated one from the Materials Project"}, "ground_state": {"method": "r²SCAN+rVV10", "program": "dft", "energy_above_hull_meV_per_atom": 23, "magnetic_order": "antiferromagnetic"}, "notes_on_the_results": {"notes": ["The anisotropy is not settled, since spin–orbit coupling cants the spins or mixes the levels too strongly for second variation to hold. Second variation gives K = 81.58 MJ/m³, which isn't given as a value. Spin–orbit coupling is added to the collinear state by second variation. In r²SCAN the spin moments within atomic spheres are Mn ±4.28 μB. Without spin–orbit coupling, and on a rough k-mesh, the gap is about 1.7 eV. The finest k-mesh has 288 points, with 228 empty bands and a smearing of 0.05 eV.", "The remaining notes are on the crystal's structure and ground state.", "A non-collinear magnetic order, of which none was calculated, is likely to be lower.", "In its magnetic order, a distortion strains the crystal by up to 0.2%, which is averaged out in the structure that is given."]}, "run_times": {"this_calculation": ["r²SCAN single point with force-theorem magnetic anisotropy, 2 runs (16 atoms, 36 k-points, spin-polarised): 2.0 min and 15 min (288-point k-mesh for the non-self-consistent bands) on 16 vCPUs (Intel Xeon).", "pymatgen, Ewald sums of magnetic dipoles: 1 s on 4 vCPUs (AMD EPYC).", "Together these used 4.6 vCPU-hours."]}}